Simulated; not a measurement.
{"formula": "Sc2FeAl3", "space_group": "P6_3/mmc", "property": "magnetic ground state among collinear orders", "method": {"name": "r²SCAN", "program": "dft", "known_error": "On metals of V to Ni other than oxides and halides in our tests, it told rightly whether a magnet has a net moment or is an antiferromagnet in 82 of 96, made strong magnets' net moments 14% too large on average, and gave moments to 13 of 22 that have no magnetic order. Its competing phases and elements may have used any of our builds. Put on one zero, their energies agreed within 0.13 meV per atom in nine of ten, but about one magnetic run in fifty ended in another state."}, "notes": ["The moments are spins alone, and a site's is that within a sphere whose radius is about 0.4 of its atom's shortest bond.", "Plain r²SCAN's moments in the antiferromagnetic metals that we tested were about right where the measured ones are large, but 1 to 2 μB too high where those are about 2 μB or less. Plain r²SCAN also gives moments, small or large, to many metals that have no magnetic order."], "caution": "Some of these results are doubtful; see the notes after them.", "values": {"magnetic_order": "antiferromagnetic", "kind_of_order_is_decided_in_this_method": true, "net_moment_μB_per_formula_unit": 0.0, "site_moments_μB": {"Sc": [0.1, -0.1], "Fe": [2.54, -2.54]}, "list_of_orders": [{"order": "the ground state's order (spins opposed in all of the Fe–Fe pairs at 4.23 Å and 2/3 at 5.28 Å)", "energy_meV_per_magnetic_atom": -24}, {"order": "spins opposed in all of the Fe–Fe pairs at 4.23 Å and none at 5.28 Å", "energy_meV_per_magnetic_atom": -12.9}, {"order": "spins opposed in none of the Fe–Fe pairs at 4.23 Å and 2/3 at 5.28 Å", "energy_meV_per_magnetic_atom": -12.6}, {"order": "spins opposed in half of the Fe–Fe pairs at 4.23 Å and 2/3 at 5.28 Å", "energy_meV_per_magnetic_atom": -1.0}, {"order": "parallel spins", "energy_meV_per_magnetic_atom": 0}]}, "structure": {"cell": {"a": 5.311, "c": 8.407}, "sites": [["Sc", "4f", "1/3", "2/3", 0.0575], ["Fe", "2a", 0, 0, 0], ["Al", "6h", 0.8341, 0.6682, 0.25]], "relaxed_in": "r²SCAN", "starting_structure": "a calculated one from the Open Quantum Materials Database"}, "ground_state": {"method": "r²SCAN", "program": "dft", "energy_above_hull_meV_per_atom": 0}, "notes_on_the_results": {"notes": ["By their coarse meshes of k-points, the list's energies can be several meV off.", "Spins are opposed in all of the Fe–Fe pairs at 4.20 Å and in 2/3 at 5.31 Å. The spins form alternating (102) layers, 3.1 Å apart.", "This is the lowest state found from 13 collinear starts. The list's distances and energies, per Fe, are from rougher runs with fewer k-points, on the structure relaxed from parallel spins. With the two compared states relaxed and with the full k-points, this state lies 39 meV per Fe below parallel spins. The list leaves out further states, from +3.1 up.", "In its magnetic order, a distortion strains the crystal by up to 0.2% and shifts atoms by up to 0.01 Å, which is averaged out in the structure that is given."]}}